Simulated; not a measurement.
{"formula": "NiV2O6", "space_group": "C2/c", "property": "magnetic ordering temperature, exchange couplings and magnons", "method": {"name": "r²SCAN+U (U = 2.4 eV on Ni and 1 eV on V) fit to collinear orders' energies, with a classical Monte Carlo", "program": "The DFT code and UppASD 6.0.2", "known_error": "On oxides and fluorides with a U it was mostly too low, and came within a quarter of the measured ordering temperature for 7 of 9 in our first test but only 1 of 11 in a second, where it gave 0.1 to 2 times the measured one, and it was far too high for a ferromagnetic iodide."}, "notes": ["These values belong to the calculated collinear order, which may well not be the real one, and another order would have others.", "The couplings are from the energies of collinear orders, with the relaxed crystal held. 14 runs were made, in cells of up to 36 atoms. The k-meshes have 18 to 36 points.", "The Curie–Weiss temperature is much rougher than an ordering temperature, and can have the wrong sign where couplings compete.", "A coupling's neighbours are the number of such pairs that an atom of its first site has, on average.", "With the same couplings, quantum spins S would have mean-field and Curie–Weiss temperatures (S + 1)/S times as large as these classical ones.", "With a U the couplings and magnons may still be too strong. Classical spins order too low, which can hide that in the temperature.", "The remaining notes are on the crystal's structure and ground state.", "In our tests on oxides of divalent Mn or Ni, the gap in r²SCAN with a U was mostly too narrow, by up to 1.8 eV.", "r²SCAN+U can choose the wrong magnetic order, or give one to a crystal that really has none."], "caution": "Some of these results are doubtful; see the notes after them.", "structure": {"cell": {"a": 9.902, "b": 8.893, "c": 5.742, "beta": 110.99}, "sites": [["Ni", "4e", 0, 0.0833, 0.25], ["V", "8f", 0.2039, 0.4078, 0.2427], ["O", "8f", 0.1138, 0.0809, 0.6392], ["O", "8f", 0.1386, 0.4896, 0.9436], ["O", "8f", 0.1466, 0.2331, 0.2248]], "relaxed_in": "r²SCAN+U (U = 2.4 eV on Ni and 1 eV on V)", "starting_structure": "a calculated one from the Materials Project"}, "values": {"curie_temperature_K": 6.8, "mean_field_temperature_K": 10, "curie_weiss_temperature_K": 10, "model_keeps_the_order": true, "magnon_bandwidth_meV": 5.2, "spin_wave_stiffness_meV_Å2": 9.3, "exchange_stiffness_pJ_per_m": 0.06, "mean_spins_with_what_they_induce_μB": {"Ni": 2.0}, "chief_couplings": [{"pair": "Ni–Ni", "distance_Å": 3.23, "neighbours": 2, "J_meV": 0.74}, {"pair": "Ni–Ni", "distance_Å": 6.65, "neighbours": 4, "J_meV": 0.28}]}, "measured": ["Measured on NiV2O6 (P-1): Curie-Weiss temperature 6.8 K (for Ni, from a Curie–Weiss fit, on a polycrystal)."], "ground_state": {"method": "r²SCAN+U", "program": "dft", "energy_above_hull_meV_per_atom": 0, "magnetic_order": "ferromagnetic", "kind_of_order_is_decided_in_this_method": false}, "notes_on_the_results": {"notes": ["They are fitted to E = −Σ J e·e over pairs of unit vectors, so a positive J favours parallel spins. There are 5 couplings, out to 7.2 Å, which take in those of longer bonds. Of the couplings, 3 are too small to tell from none, and taken as none. The fit misses the energies by 0.04 meV per spin, where those energies span 2.6 meV per spin. So large a misfit could hide weak couplings that matter, so the results are rough.", "All of one atom's couplings add up to: Ni +2.60 meV.", "In the model this order is stable against every small turn, so no spiral, canting or other order lies lower.", "The magnons are from linear spin-wave theory without anisotropy. Their stiffness is the geometric mean of three principal values that run from 4.9 to 15 meV Å².", "The remaining notes are on the crystal's structure and ground state.", "The magnetic order is undecided, since the lowest states are too close to rank with confidence.", "The gap depends on the order: in r²SCAN+U and on the same k-points, another state, with opposed spins and no net moment, has a gap that is 0.08 eV wider."]}, "run_times": {"this_property": ["r²SCAN+U single point, 2 runs (18 atoms, 36 k-points, spin-polarised): 12 to 21 s each on 4 vCPUs (AMD EPYC).", "r²SCAN+U single point, 12 runs (36 atoms, spin-polarised): from 12 s (18 k-points) to 23 s (30 k-points) on 16 vCPUs (AMD EPYC), summing to 3.1 min.", "UppASD, classical Heisenberg Monte Carlo temperature scan with the model's ground state and spin waves (2 spins and 6 couplings per cell, supercells of some thousands of spins): 18 s on 16 vCPUs (AMD EPYC).", "Together these used 56 vCPU-minutes."]}}